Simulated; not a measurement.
{"formula": "LuPO4", "space_group": "I4_1/amd", "property": "dielectric response", "method": {"name": "r²SCAN perturbation theory, at 0 K", "program": "dft", "known_error": "In our tests against measurements, in r²SCAN, electronic permittivities of main-group and closed-shell compounds were typically 4% too high (65 crystals), and static ones under 20 were 4% off (85, mostly measured at room temperature)."}, "notes": ["The indices and the reflectance, at normal incidence, hold well below the gap and above the vibrations, and the polarisability is by Clausius and Mossotti's relation. A single permittivity is a mean over directions, and the single index and the reflectance follow from the mean electronic permittivity. The principal indices are listed lowest first, and the birefringence is their spread.", "Tensors have x along a and y in the plane of a and b, and a Born tensor is that of the atom at its site's listed position, with a row for each direction of the field.", "The listed frequencies are harmonic, at Γ and transverse, with each degenerate set given once. Stability away from Γ wasn't calculated.", "The remaining notes are on the crystal's structure and ground state.", "The gap in r²SCAN is typically 20 to 30% too narrow, by our tests."], "values": {"static_permittivity": 8.66, "electronic_permittivity": 3.17, "ionic_permittivity": 5.48, "refractive_index": 1.78, "principal_refractive_indices": [1.749, 1.749, 1.843], "birefringence": 0.094, "reflectance_below_the_gap": 0.079, "electronic_polarisability_Å3_per_formula_unit": 6.89, "static_permittivity_tensor": [[8.22, 0, 0], [0, 8.22, 0], [0, 0, 9.53]], "electronic_permittivity_tensor": [[3.06, 0, 0], [0, 3.06, 0], [0, 0, 3.4]], "born_charges_e": [{"site": "Lu", "mean": 3.88, "tensor": [[3.78, 0, 0], [0, 3.78, 0], [0, 0, 4.08]]}, {"site": "P", "mean": 3.75, "tensor": [[3.41, 0, 0], [0, 3.41, 0], [0, 0, 4.43]]}, {"site": "O", "mean": -1.91, "tensor": [[-1.05, 0, 0], [0, -2.55, -0.54], [0, -0.47, -2.13]]}], "infrared_active_frequencies_cm-1": [200, 261, 342, 511, 629, 993, 1065], "permittivity_that_each_adds": [2.61, 1.64, 0.13, 0.16, 0.15, 0.53, 0.25], "other_optical_frequencies_cm-1": [120, 131, 138, 184, 242, 301, 316, 326, 419, 482, 558, 574, 656, 988, 1004, 1025, 1067], "highest_polar_longitudinal_frequency_cm-1": 1192}, "measured": ["The measured highest Raman-active phonon that isn't an LO mode is 1069 cm⁻¹, at room temperature, by polarised Raman scattering, on a single crystal (Sanson et al., Journal of Raman Spectroscopy, 2013).", "A measured frequency includes anharmonicity, which a harmonic one leaves out, and a mode that the measurement doesn't see can lie higher.", "Measured: highest zone-centre phonon 1067 cm⁻¹ (295 K, micro-Raman).", "Measured: refractive index 1.855 (at 589 nm, along c).", "Measured: refractive index 1.675 (at 589 nm, in the basal plane)."], "structure": {"origin_choice": 2, "cell": {"a": 6.796, "c": 5.955}, "sites": [["Lu", "4a", 0, 0.75, 0.125], ["P", "4b", 0, 0.25, 0.375], ["O", "16h", 0, 0.0733, 0.213]], "relaxed_in": "r²SCAN", "starting_structure": "a measured one from the Crystallography Open Database"}, "ground_state": {"method": "r²SCAN", "program": "dft", "energy_above_hull_meV_per_atom": 0, "magnetic_order": "none"}, "notes_on_the_results": {"notes": ["Of the 5.48 that the ions add to the mean permittivity, 2.61 comes from the vibration at 200 cm⁻¹ (kinetic energy 49% O, 34% Lu and 17% P), 1.64 from that at 261 cm⁻¹ (55% O, 34% Lu and 11% P) and 0.53 from that at 993 cm⁻¹ (59% O and 41% P). The polar vibrations' mean frequency, weighted by what each adds and taken over inverse squares, is 243 cm⁻¹.", "The lowest optical vibration's kinetic energy is 100% O, and the highest one's 61% O and 39% P.", "The structure's symmetry forbids piezoelectricity."]}, "run_times": {"this_property": ["r²SCAN DFPT Γ-point phonons, permittivity and Born charges with their ground state (12 atoms, 4×4×4 k-mesh, further k-points of its own for the field's response): 13 s on 16 vCPUs (AMD EPYC)."]}}